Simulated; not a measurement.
{"formula": "Ca5Cu2N4", "space_group": "P4/ncc", "property": "electric field gradients and quadrupole couplings", "method": {"name": "r²SCAN", "program": "dft", "known_error": "In our tests on 74 crystals, 83 quadrupole couplings of various elements lay typically 10% from the measured ones, and within 25% four times in five, though small ones can be far off."}, "notes": ["The gradients are for atoms at rest. Vzz is the tensor's principal value of largest size. A coupling is the size of eQVzz/h, for the isotope's tabulated quadrupole moment Q (Stone, IAEA, INDC(NDS)-0833, 2021). A site's number counts its element's sites in the structure's order."], "values": {"sites": {"Ca1": {"Vzz_1e21_V_per_m2": 7.94, "asymmetry": 0.0, "isotope": "43Ca", "quadrupole_coupling_size_MHz": 7.83, "highest_NQR_line_MHz": 1.68}, "Ca2": {"Vzz_1e21_V_per_m2": -4.81, "asymmetry": 0.48, "isotope": "43Ca", "quadrupole_coupling_size_MHz": 4.74, "highest_NQR_line_MHz": 0.992}, "Cu": {"Vzz_1e21_V_per_m2": -13.1, "asymmetry": 0.14, "Vzz_axis": "towards a neighbouring N", "isotope": "63Cu", "quadrupole_coupling_size_MHz": 69.5, "highest_NQR_line_MHz": 34.9}, "N": {"Vzz_1e21_V_per_m2": -2.69, "asymmetry": 0.47, "isotope": "14N", "quadrupole_coupling_size_MHz": 1.33, "highest_NQR_line_MHz": 1.15}}}, "structure": {"origin_choice": 2, "cell": {"a": 7.968, "c": 12.321}, "sites": [["Ca", "4c", 0.25, 0.25, 0.1386], ["Ca", "16g", 0.078, 0.6331, 0.0899], ["Cu", "8f", 0.0924, 0.9076, 0.25], ["N", "16g", 0.052, 0.6365, 0.895]], "relaxed_in": "r²SCAN", "starting_structure": "a calculated one from the Materials Project"}, "ground_state": {"method": "r²SCAN", "program": "dft", "energy_above_hull_meV_per_atom": 0, "magnetic_order": "none"}, "notes_on_the_results": {"notes": ["Among the atoms of Cu, Vzz lies along 4 different directions.", "By Löwdin's projections, Cu's d orbitals hold 9.57 electrons, and dxy + dx²−y² − (dxz + dyz)/2 − dz² is +0.30, with z along the axis of Vzz. These counts move charge from anions to cations, so they compare only between sites with like neighbours, and to about 0.03 electron. A positive imbalance makes Vzz more positive, but uneven p orbitals, which aren't counted, often outweigh it.", "The remaining notes are on the crystal's structure and ground state.", "At its size, the gap in r²SCAN is typically 20 to 40% too narrow, by our tests, and can be under half the real one."]}, "run_times": {"this_property": ["r²SCAN single point with electric field gradients (44 atoms, 75 k-points): 15 s on 16 vCPUs (AMD EPYC).", "r²SCAN single point (44 atoms, 75 k-points): 29 s on 16 vCPUs (AMD EPYC).", "Together these used 12 vCPU-minutes."]}}